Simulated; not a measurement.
{"formula": "ThSiO4", "space_group": "P2_1/c", "property": "band gap", "method": {"name": "HSE06, without phonons or spin–orbit coupling, but for the values that name the coupling", "program": "dft"}, "notes": ["HSE06's band edges were sought on its k-mesh, at points where the ground state's bands lie at or near their edges, and where its own levels pointed to a narrower gap. So a place that symmetry doesn't fix is usually taken from those bands, and is only rough.", "The change that spin–orbit coupling makes to the gap is from HSE06 made self-consistent with it.", "Coordinates of k are in the reciprocal axes of the conventional cell.", "The remaining notes are on the crystal's structure and ground state.", "A real form can lie above another if it is made at high pressure or temperature. DFT can also misrank two forms, as r²SCAN puts rutile above anatase, and hcp Co above bcc."], "values": {"band_gap_eV": 6.92, "gap_type": "indirect", "valence_top_at": "zone-boundary point k = (0.5, 0, 0)", "conduction_bottom_at": "Γ", "least_direct_gap_eV": 7.03, "least_direct_gap_at": "near k = (0.39, 0, −0.67)", "band_gap_with_spin_orbit_eV": 6.93, "least_direct_gap_with_spin_orbit_eV": 7.03}, "structure": {"cell": {"a": 6.511, "b": 6.983, "c": 8.101, "beta": 125.88}, "sites": [["Th", "4e", 0.1853, 0.1541, 0.2834], ["Si", "4e", 0.3097, 0.6622, 0.1978], ["O", "4e", 0.1076, 0.6611, 0.6118], ["O", "4e", 0.1767, 0.002, 0.7485], ["O", "4e", 0.3455, 0.6052, 0.0212], ["O", "4e", 0.3991, 0.2138, 0.12]], "relaxed_in": "r²SCAN", "starting_structure": "a measured one from the Crystallography Open Database"}, "ground_state": {"method": "r²SCAN", "program": "dft", "energy_above_hull_meV_per_atom": 13, "band_gap_eV": 5.36, "band_gap_with_spin_orbit_eV": 5.35, "magnetic_order": "none"}, "notes_on_the_results": {"notes": ["The remaining notes are on the crystal's structure and ground state.", "The crystal lies 13 meV per atom above another structure of this formula, a measured one (COD 9007624) in space group I4_1/amd."], "on_the_method": {"known_error": "In our tests on 19 crystals other than halides to which it gave over 6 eV, HSE06 missed the measured gap, mostly an edge of absorption, by 0.65 eV on average, and was usually too narrow."}}, "run_times": {"this_property": ["HSE06 single point with band energies, 2 runs (24 atoms): 24 s (12 k-points, bands at 3 k-points) and 50 s (3×3×3 k-mesh, bands at 9 k-points) on 16 vCPUs (AMD EPYC).", "HSE06+SOC single point with band energies (24 atoms, 12 k-points, bands at 3 k-points): 2.6 min on 16 vCPUs (AMD EPYC).", "Together these used 61 vCPU-minutes."]}}